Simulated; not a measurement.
{"formula": "C12H12I2N2Zn", "space_group": "C2/c", "property": "relaxed structure and formation energy", "method": {"name": "r²SCAN+rVV10", "program": "dft", "known_error": "On molecular and organic crystals with hydrogen in our tests, none with a Hubbard U, it put 14 formation energies 0.1 eV per atom below their measured enthalpies, and made volumes 5% too small, on average. Its competing phases and elements may have used any of our builds. Put on one zero, their energies agreed within 0.13 meV per atom in nine of ten, but about one magnetic run in fifty ended in another state."}, "notes": ["The values with spin–orbit coupling rest on a further run, with no atom moved. All the others leave it out.", "The hull is built from a list of measured and predicted phases of these elements, in the same method. Most of those were relaxed by a learned potential and then loosely by DFT, which in a few left the potential's cell as it was.", "The formation energy leaves out zero-point energy, which matters with so much hydrogen.", "The cohesive energy is relative to free atoms, and not to free molecules.", "An organic compound can lie far above the hull and still keep, since its bonds change only over high barriers.", "The groups are judged by their atoms' distances, and leave out bonds to metals.", "A label such as H1 counts that element's sites, in the structure's order.", "The formation energy is relative to N₂ molecules, H₂ molecules, hcp Zn, graphite and solid I₂.", "Our list of phases has no other structure of this formula, so none was compared.", "In a crystal of molecules, the gap in r²SCAN+rVV10 was typically 35 to 45% narrower than by G₀W₀ in our tests.", "With spin–orbit coupling a gap in r²SCAN+rVV10 is usually too narrow, so it needn't be nearer the real one than the gap without."], "values": {"formation_energy_eV_per_atom": -0.137, "energy_above_hull_meV_per_atom": 138, "cohesive_energy_eV_per_atom": 4.78, "band_gap_eV": 2.56, "gap_is_direct": false, "least_direct_gap_eV": 2.57, "density_g_per_cm3": 2.39, "volume_Å3_per_atom": 12.05, "magnetic_order": "none", "formation_energy_with_spin_orbit_eV_per_atom": -0.135, "band_gap_with_spin_orbit_eV": 2.39, "least_direct_gap_with_spin_orbit_eV": 2.39, "covalent_groups_of_non_metals_per_formula_unit": {"C12H12N2": 1}, "dimensions_of_bonding": 0, "is_polar": false, "nearest_neighbours_Å": {"H–C": 1.08, "N–C": 1.34, "N–Zn": 2.03, "Zn–I": 2.55}, "neighbours": {"N": "2 C at 1.34 and 1.35 Å (121° apart) and 1 Zn at 2.03 Å", "H1, H2, H3, H4, H5 and H6": "1 C at 1.08 to 1.09 Å", "Zn": "2 N at 2.03 Å (82° apart) and 2 I at 2.55 Å [ZnN₂I₂, with angles of 82, 110, 113 and 122°]", "C1 and C3": "1 N at 1.34 to 1.35 Å and 2 C at 1.39 to 1.49 Å", "C2, C5 and C6": "1 H at 1.08 to 1.09 Å and 2 C at 1.39 Å (C–C–C 119 to 120°)", "C4": "3 H at 1.09 Å and 1 C at 1.49 Å", "I": "1 Zn at 2.55 Å"}, "shortest_distances_of_other_pairs_Å": {"Zn–C": 2.84}, "lowest_mixture_of_other_formulas": [{"formula": "Zn(NH3)2I2", "space_group": "Fmm2", "share_of_atoms": 0.379, "formation_energy_eV_per_atom": -0.549, "structure_is_from": "our own calculations"}, {"formula": "C", "share_of_atoms": 0.362}, {"formula": "CH4", "space_group": "I-43m", "share_of_atoms": 0.259, "formation_energy_eV_per_atom": -0.258, "structure_is_from": "the Materials Project"}], "energy_above_that_mixture_meV_per_atom": 138}, "structure": {"cell": {"a": 12.77, "b": 8.18, "c": 13.849, "beta": 104.96}, "sites": [["N", "8f", 0.0498, 0.0878, 0.3472], ["H", "8f", 0.0463, 0.3212, 0.8218], ["H", "8f", 0.041, 0.334, 0.474], ["H", "8f", 0.1443, 0.299, 1.0012], ["H", "8f", 0.1685, 0.3415, 0.4485], ["H", "8f", 0.1571, 0.2686, 0.5664], ["H", "8f", 0.179, 0.0249, 0.08], ["Zn", "4e", 0, 0.2755, 0.25], ["C", "8f", 0.0291, 0.0601, 0.8035], ["C", "8f", 0.0622, 0.2028, 0.8572], ["C", "8f", 0.1019, 0.1018, 0.4442], ["C", "8f", 0.1186, 0.2702, 0.4865], ["C", "8f", 0.1174, 0.19, 0.9571], ["C", "8f", 0.1371, 0.0373, 0.0015], ["I", "8f", 0.1631, 0.4271, 0.2189]], "relaxed_in": "r²SCAN+rVV10", "before_relaxation": {"source": "a measured one from the Crystallography Open Database", "space_group": "C2/c", "cell": {"a": 13.421, "b": 8.441, "c": 13.752, "beta": 105.14}, "sites": [["N", "8f", 0.0498, 0.0945, 0.3488], ["H", "8f", 0.0499, 0.2842, 0.8251], ["H", "8f", 0.0518, 0.3142, 0.4914], ["H", "8f", 0.1435, 0.268, 0.9925], ["H", "8f", 0.1495, 0.3343, 0.4501], ["H", "8f", 0.1607, 0.2622, 0.5575], ["H", "8f", 0.1737, 0.0192, 0.0702], ["Zn", "4e", 0, 0.2787, 0.25], ["C", "8f", 0.0304, 0.0486, 0.8045], ["C", "8f", 0.064, 0.1862, 0.8567], ["C", "8f", 0.1003, 0.1064, 0.4452], ["C", "8f", 0.1171, 0.2688, 0.4901], ["C", "8f", 0.119, 0.1766, 0.9564], ["C", "8f", 0.1376, 0.0282, 0.0028], ["I", "8f", 0.1544, 0.4265, 0.2187]]}}, "measured": ["Measured at 298 K: a = 13.421 Å, b = 8.441 Å, c = 13.752 Å and β = 105.14° (Alizadeh et al., Acta Crystallographica E, 2009; COD 2223789). The relaxed volume is 7.1% smaller. In the measured cell, the relaxed fractional coordinates put every atom but H within 0.15 Å of its measured place, and every H within 0.32 Å. A measured place of H is often rough, above all where it was found with X-rays, which hardly see H and put it too near the atom that it is bonded to."], "notes_on_the_results": {"notes": ["DFT reaches this structure both by itself and after a learned potential has taken the relaxation's first steps. No distortion of lower symmetry was looked for, except any that an order of spins or orbitals brings, so the crystal may be unstable against one.", "Its volume ends 7% smaller than in the measured structure from which it began. The calculation leaves out thermal and zero-point expansion.", "The strongest bonds, judged by their lengths, form separate ZnC₁₂N₂H₁₂I₂ groups, and the shortest contact between those is H–H at 2.46 Å. Between atoms other than H it is C–C at 3.30 Å.", "No moments survive from a start with parallel spins.", "The band gap is indirect, from Γ to a point near k = (0.17, 0, 0.33). At their nearest, the two edges' k-points lie 0.20 Å⁻¹ apart. The least direct gap lies at Γ. Here k is in the reciprocal axes of the conventional cell."]}, "run_times": {"relaxation_and_ground_state": ["The learned potential PET-MAD, first guess at the structure, which DFT may not use (58 atoms): 31 s on 4 vCPUs (AMD EPYC).", "r²SCAN+rVV10 single point, 3 runs (58 atoms): from 7 s (15 k-points) to 12 s (18 k-points, spin-polarised) on 16 vCPUs, summing to 29 s.", "r²SCAN+rVV10 relaxation, 5 runs (58 atoms): from 10 s (18 k-points, 2 steps) to 35 s (15 k-points, 14 steps) on 16 vCPUs (AMD EPYC), summing to 88 s.", "r²SCAN+rVV10 single point with band energies, 2 runs (58 atoms, 18 k-points): 10 s (bands at 22 k-points) and 21 s (bands at 51 k-points) on 16 vCPUs (AMD EPYC).", "r²SCAN+rVV10+SOC single point with band energies, 2 runs (58 atoms, 15 k-points): 22 s (with a search for the band edges over many further k-points) and 33 s (bands at 12 k-points) on 16 vCPUs.", "Together these used 56 vCPU-minutes."]}}